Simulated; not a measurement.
{"fragment": "H", "formula": "H", "covered_by": "N(CH3)2*, 5 in the cell, or 4.0 a nm²", "face": "tetragonal MoSi₂(112)", "about": "Part of a network of reactions for the thermal atomic layer deposition of MoSi2 on itself. The slab was cut from the crystal at rev-vdW-DF2's lattice (a = 3.215, c = 7.867 Å), and is 8.3 Å thick, with its lowest 57% of atoms held and Si outermost. In rev-vdW-DF2 it had the lowest surface energy of 19 endings of 9 low-index faces that aren't polar, each in its smallest cell, at chemical potentials midway between those of the film's equilibria with its two neighbouring solids. In rev-vdW-DF2's tests of this slab with Cl, CO and an adatom, a finer k-mesh than the energies' moved an energy of adsorption by up to 0.02 eV (1.8%), a wider cell (where the site was the same) by 0.03 eV (2.3%), and more held layers by 0.09 eV (7.4%), where the percentages are of those energies' mean size. Its outer atoms shift off their symmetric places, in patterns that lie within 0.02 eV a cell of one another. The film is taken to be this form of the crystal, though it may grow in another, or be amorphous.", "method": "Plane-wave PAW DFT in our DFT code. rev-vdW-DF2 made the structures and vibrations, from starts that learned potentials proposed, and r²SCAN+rVV10, optB88-vdW and RPBE are single points on those structures. optB88-vdW is close kin to rev-vdW-DF2, so their agreement shows little. RPBE has no dispersion, so it binds large fragments too weakly, to the slab and to each other. A star marks what is adsorbed. Energies are electronic, with no zero-point energy unless they say so. PET-MAD ran with D3 dispersion. The slab is Mo24Si60, with its lowest 48 atoms held, in a cell of 1.24 nm² by 25 Å, with a dipole correction. Its k-mesh is 2×2 shifted for structures and 3×3 for energies, which are extrapolated from a Gaussian smearing of 0.2 eV. Each energy had a search for lower electronic states. rev-vdW-DF2's also tested for a magnet, and the other methods have spin only where it found one. In a bond or a structure the slab's atoms are marked (s) and the layer's (l), and z is from the slab's highest atom under the layer alone. Atoms count as bonded within 1.22 times the sum of their covalent radii plus 0.1 Å, and hollows of different stacking aren't told apart. Wavenumbers are with the slab held still, so by the reduced mass the stretch of a bond to one of its atoms is too low, by up to about half where that atom is much the lighter. The layer is held still too, so the stretch of a heavy atom's bond to one of its light atoms can be several times too low. The layer's copies are spectators, and whatever the equation names is added to them. Every structure has that same count, which stay whole on the slab but are arranged anew, and its energy is taken against the layer alone, as its own search arranged it, which needn't be the lowest way. What is added can squeeze the spectators into the rest of a small cell, which can cost more than on a wide face at this coverage. Only a metal atom that is added, bare or in a complex, may bond to spectators, and not if one of its ligands is their like. Any other bond to one counts as another species, and so as another step. Whether such a layer would form, or last at a process's temperature, isn't tested here.", "the_layer_alone_in_rev-vdW-DF2": {"copies_by_their_bonds": {"N to 1 Si": 5}}, "known_errors": ["Against 9 binding energies of H, O and small molecules on Ru, Rh and Ir, derived from measurements, the mean absolute error was 0.33 eV (29% of the mean size) in rev-vdW-DF2, 0.49 (43%) in r²SCAN+rVV10, 0.33 (29%) in optB88-vdW and 0.29 (25%) in RPBE. In rev-vdW-DF2, all of them were too strong. RPBE's error is mostly that of NH₃ and two alkanes, which it binds too weakly or not at all. In rev-vdW-DF2, 7 differences between them of over 0.2 eV (0.61 on average) were 25% off, and 100% had the right sign. So rev-vdW-DF2 missed our pass mark (0.2 eV and 25%, with differences under 50% off and 85% right in sign). Trends between faces are barely tested. No measured case had a halogen, a precursor or a large ligand, or was on Mo or a compound.", "That check is of clean faces. Among spectators only two values were checked, water's binding among O on Ru and CO's barrier to burning among O on Rh (with 0.44 of a layer, against the measured 0.5), and the mean absolute error was 0.18 eV (20% of the mean size) in rev-vdW-DF2, 0.33 (37%) in r²SCAN+rVV10, 0.18 (21%) in optB88-vdW and 0.27 (30%) in RPBE. These are too few for a pass.", "A lower arrangement may exist. A fragment that is no step's reactant has seldom had such a start.", "Of 161 random states and tops on covered faces, a search twice as long from another seed found one lower by over 0.1 eV for 29 (18%), by 1.12 eV at most, and only a higher one for 25. It found one for 1 of the 2 that had none.", "In 14 random cases with no spin in the narrower cells, VASP's r²SCAN+rVV10 gave the saddles' heights over their two ends within 0.008 eV of this program's on average (1.0% of their mean size), and 0.04 eV at worst."], "search": "The learned potential PET-MAD relaxed 68 starts, and then 32 changes to the lowest. Some were set aside, as a spectator broke up (8 starts); it bonded to a spectator (2 starts). Another learned potential relaxed the lowest again. DFT relaxed 5 of the proposed structures.", "reaction": "0.5 H2(g) → H*", "its_energy_eV": {"covered": {"rev-vdW-DF2": -0.35, "r²SCAN+rVV10": -0.38, "optB88-vdW": -0.38, "RPBE": -0.24, "range": "0.14 eV, 41% of their mean size (0.03 eV without RPBE)", "signs": "agree"}, "clean": {"rev-vdW-DF2": -0.52, "r²SCAN+rVV10": -0.62, "optB88-vdW": -0.54, "RPBE": -0.47}}, "rise_from_the_clean_face_eV": {"rev-vdW-DF2": 0.17, "r²SCAN+rVV10": 0.24, "optB88-vdW": 0.16, "RPBE": 0.23, "range": "0.08 eV, 40% of their mean size (0.08 eV without RPBE)", "signs": "agree"}, "in_rev-vdW-DF2": {"bonded": "H to 1 Si", "bonded_on_the_clean_face": "H to 1 Si", "bonds_to_the_slab_Å": {"H1–Si(s)": [1.52]}, "bader_charge_e": -0.64, "work_function_eV": {"the_layer_alone": 3.76, "with_it": 3.81}, "wavenumbers_cm-1": "516 608 1940", "to_the_nearest_spectators_Å": ["H1–H(l) 2.40", "H1–H(l) 2.56", "H1–H(l) 2.84"], "structure_Å": "H1 0.00 0.00 1.47; Si(s) 0.01 0.06 -0.05; H(l) -1.81 -1.54 1.82; H(l) -1.35 2.01 2.30; H(l) 1.28 2.35 2.41"}, "run_times": ["a search for a fragment's layers with the learned potential PET-MAD (165 atoms): 3,953 s on 16 vCPUs (AMD EPYC).", "anneals by molecular dynamics, and relaxations with a learned potential, and not DFT (129 atoms): 100 s on one shared H100.", "relaxations with a learned potential, and not DFT, 2 runs (129 to 130 atoms): 2 to 3 s each on one shared H100.", "rev-vdW-DF2 relaxation of a slab in our DFT code, 10 runs (129 to 130 atoms): 99 to 408 s each on 16 vCPUs (AMD EPYC, Intel Xeon).", "rev-vdW-DF2 single point on a slab in our DFT code, with a search for lower electronic states, 3 runs (129 to 130 atoms): 66 to 286 s each on 16 vCPUs (AMD EPYC, Intel Xeon).", "a search for a fragment's poses with the learned potential PET-MAD (85 atoms): 53 s on 16 vCPUs (AMD EPYC).", "a search for a fragment's poses among spectators with the learned potential PET-MAD (130 atoms): 419 s on 16 vCPUs (AMD EPYC).", "r²SCAN+rVV10 single point on a slab in our DFT code, with a search for lower electronic states, 2 runs (129 to 130 atoms): 176 to 216 s each on 16 vCPUs (AMD EPYC, Intel Xeon).", "optB88-vdW single point on a slab in our DFT code, with a search for lower electronic states, 2 runs (129 to 130 atoms): 40 to 65 s each on 16 vCPUs (AMD EPYC).", "RPBE single point on a slab in our DFT code, with a search for lower electronic states, 2 runs (129 to 130 atoms): 51 to 55 s each on 16 vCPUs (AMD EPYC, Intel Xeon).", "rev-vdW-DF2 force constants of an adsorbate by finite differences in our DFT code (130 atoms): 162 s on 16 vCPUs (Intel Xeon)."]}